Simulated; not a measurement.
{"formula": "BaBAsO5", "space_group": "P3_121", "property": "pair of antisites", "of": {"defect": "As and B on each other's sites", "charge": 0}, "method": {"name": "r²SCAN supercell, relaxed in a fixed cell", "program": "dft", "known_error": "It wasn't checked against measurement; in our tests larger cells changed it by up to 0.52 eV, and may change it by more where the two atoms aren't neighbours or leave their sites."}, "notes": ["Two nearby atoms of unlike elements, from among As, B and Ba, were exchanged in a supercell of 72 atoms that repeats every 10.2 Å, and all atoms were relaxed in the fixed cell.", "Only the neutral defect was calculated, though in a crystal with a gap a charged one may cost less.", "The remaining notes are on the crystal's structure and ground state.", "The gap in r²SCAN is typically 20 to 30% too narrow, by our tests."], "values": {"energy_to_exchange_two_nearby_atoms_eV": 2.65}, "structure": {"cell": {"a": 7.32, "c": 7.122}, "sites": [["Ba", "3a", 0.3905, 0, "1/3"], ["B", "3a", 0.9037, 0, "1/3"], ["As", "3b", 0.3951, 0, "5/6"], ["O", "3b", 0.9715, 0, "5/6"], ["O", "6c", 0.1438, 0.3225, 0.023], ["O", "6c", 0.1508, 0.5845, 0.3151]], "relaxed_in": "r²SCAN", "starting_structure": "a measured one from the Crystallography Open Database"}, "ground_state": {"method": "r²SCAN", "program": "dft", "energy_above_hull_meV_per_atom": 0, "magnetic_order": "none"}, "notes_on_the_results": {"notes": ["The cheapest pair that stays exchanged is As–B (2.87 Å), whose exchange takes 2.65 eV.", "The mean distance to the atoms that were nearest to each site goes from 1.69 to 1.67 Å with B on As's site (4 O, which end at 1.35 to 2.48 Å) and from 1.48 to 1.69 Å with As on B's site (4 O). Those atoms are each site's nearest before the swap, and needn't be so afterwards. The distances that shorten by 0.4 Å or more, to under 3.6 Å, are 2 B–Ba from 4.08 to 3.52 Å, 1 Ba–O from 3.97 to 3.50 Å, 1 As–O from 3.51 to 3.10 Å, 1 O–O from 2.85 to 2.45 Å, 1 B–O from 3.94 to 3.51 Å, 1 O–O from 3.66 to 3.24 Å and 2 more, which may include new bonds. In all, 1 B and 1 O move by 0.6 Å.", "The crystal's gap in r²SCAN is 4.58 eV, and the swap leaves 2.0 electrons in it, about 0.5 eV above the valence band, and 2.0 electrons in it, about 1.1 eV above the valence band. Further filled levels lie up to about 0.2 eV above the valence band.", "A learned potential (PET-OMat) finds the crystal itself ready to distort, which may be its own error, so DFT started from the undistorted crystal. Other minima weren't looked for, and one may be lower. Also relaxed: B–Ba (3.51 Å), 4.14 eV higher; B–Ba (3.76 Å), 4.99 eV higher; As–Ba (4.07 Å), 6.71 eV higher; As–Ba (3.56 Å), 6.88 eV higher. B–Ba (3.56 Å) doesn't count, since on relaxing one of the two atoms goes back to its own site.", "The remaining notes are on the crystal's structure and ground state.", "The crystal's relaxation began in space group P3_1 with 24 atoms in the primitive cell, and ended within 0.03 Å of the higher symmetry of space group P3_121."]}, "run_times": {"this_property": ["The learned potential PET-OMat, relaxations of a supercell with an antisite pair (72 atoms, 6 defect positions): 80 s on 16 vCPUs (Intel Xeon).", "r²SCAN relaxation in a fixed cell, 7 runs (72 atoms, 9 k-points): from 36 s (6 steps) to 1.7 min (28 steps) on 16 vCPUs (AMD EPYC), summing to 8.4 min.", "r²SCAN single point, 13 runs (72 atoms): from 25 s to 57 s (both of those: 9 k-points, spin-polarised) on 16 vCPUs, summing to 8.4 min.", "r²SCAN single point, 2 runs (24 atoms): 10 s (3×3×3 k-mesh) and 23 s (81 k-points) on 4 vCPUs (AMD EPYC).", "Together these used 4.9 vCPU-hours.", "Its runs, timed or not, include those on the perfect crystal."]}}